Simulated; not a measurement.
{"formula": "Rb3InBi2", "space_group": "Ibam", "property": "orbital make-up of the electronic states", "method": {"name": "r²SCAN+rVV10, with Löwdin's projections of the states", "program": "our DFT code", "known_error": "In our tests on 61 crystals, our DFT code and VASP agreed within 0.05 eV on a centre and 1 point on a share nine times in ten, but another choice of orbitals often changes a share by 10 to 60% of itself, and typically moves a centre by 0.1 eV, or by 0.3 for an early metal's d and 0.7 for a metal's p."}, "notes": ["Our DFT code projects the states on free atoms' orbitals, made orthogonal by Löwdin's method, and our own script averages over energy, so counts and shares are approximate.", "A shell's centre is the mean energy of the middle 80% of its filled states, over all its element's atoms, and its marks are the means around their 10% and 90% points. Its count includes its share of the bonds, so a formally empty shell has one too.", "Energies are from the valence-band top, and states are counted down to −17 eV. A shell may have gaps between its marks, so its centre is a mean and needn't be a level. Weight in a distant band can pull a mark far out, and the centre too.", "The shares of the highest filled and the lowest empty state are means over any states that are degenerate with them. Those within 0.3 eV can differ, since a flatter band nearby can outweigh that state.", "These states are calculated without spin–orbit coupling, which would split Bi 6p, In 5p and Rb 4p, and could mix or swap the make-up of the band edges.", "The remaining notes are on the crystal's structure and ground state.", "The ground state's two gaps alone don't show whether spin–orbit coupling has inverted the bands.", "Without spin–orbit coupling, the gap in r²SCAN+rVV10 of a compound of Pb, Bi or Po can be far wider than the real one, as it is in PbTe and Bi₂Te₃.", "With spin–orbit coupling a gap in r²SCAN+rVV10 is usually too narrow, unless the bands are inverted, so it needn't be nearer the real one than the gap without."], "caution": "Some of these results are doubtful; see the notes after them.", "values": {"filled_shells": {"Rb 4p": {"electrons_per_atom": 6.0, "centre_eV": -12.2, "lower_mark_eV": -12.4, "upper_mark_eV": -12.1}, "In 5s": {"electrons_per_atom": 1.2, "centre_eV": -4.9, "lower_mark_eV": -8.7, "upper_mark_eV": -4.5}, "In 5p": {"electrons_per_atom": 1.9, "centre_eV": null, "lower_mark_eV": null, "upper_mark_eV": -0.8}, "Bi 6s": {"electrons_per_atom": 1.7, "centre_eV": -9.81, "lower_mark_eV": -10.5, "upper_mark_eV": -7.8}, "Bi 6p": {"electrons_per_atom": 4.1, "centre_eV": -0.97, "lower_mark_eV": -3.4, "upper_mark_eV": -0.2}}, "shares_within_0.3_eV_of_the_valence_band_top_percent": {"Bi 6p": 91, "In 5p": 1, "the rest": 7}, "shares_within_0.3_eV_of_the_conduction_band_bottom_percent": {"Bi 6p": 23, "Bi 6s": 16, "In 5s": 3, "the rest": 58}, "shares_of_the_highest_filled_state_percent": {"Bi 6p": 95, "the rest": 5}, "shares_of_the_lowest_empty_state_percent": {"Bi 6s": 19, "Bi 6p": 9, "In 5s": 3, "the rest": 69}}, "structure": {"cell": {"a": 8.781, "b": 15.905, "c": 7.687}, "sites": [["Rb", "4a", 0, 0, 0.25], ["Rb", "8j", 0.2049, 0.3278, 0], ["In", "4b", 0.5, 0, 0.25], ["Bi", "8j", 0.191, 0.5994, 0]], "relaxed_in": "r²SCAN+rVV10", "starting_structure": "a calculated one from the Alexandria database"}, "ground_state": {"method": "r²SCAN+rVV10", "program": "our DFT code", "energy_above_hull_meV_per_atom": 0, "magnetic_order": "none"}, "notes_on_the_results": {"notes": ["Part of In 5p lies far down, among the s bands, which pull its lower mark down to −10.1 eV, and can pull its centre too, which comes out at −3.01 eV, so neither is given as a value.", "The highest energy at which Rb 4p holds most of the states is −11.97 eV, and the next band begins 1.50 eV above that.", "At the conduction-band bottom the band is so light that few k-points lie near it, so the shares within 0.3 eV of it may be off by 10 points.", "The rest of the states lies in shells that aren't named, such as most elements' outer s, or in no orbital, as between the atoms. At the conduction-band bottom it is so large that the named shells are a poor description. Most metals' empty p shells aren't projected on, so their neighbours' counts and shares take in part of that weight."]}, "run_times": {"this_property": ["Our DFT code, r²SCAN+rVV10 single point with density of states (12 atoms, 5×5×5 k-mesh, 8×8×8 k-mesh for the density of states): 86 s on 16 vCPUs (Intel Xeon)."]}}